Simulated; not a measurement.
{"formula": "KIO4", "space_group": "I4_1/a", "property": "elastic stiffness", "method": {"name": "r²SCAN, from the stresses under strains of about 1% with the atoms relaxed, at 0 K", "program": "dft", "known_error": "In our tests of r²SCAN on semiconductors and insulators without moments, the bulk modulus was typically 6% from the measured one (167 crystals), and the shear modulus 4%, mostly too high (57)."}, "notes": ["The constants are the independent ones, in Voigt's notation, with x along a and y in the plane of a and b.", "The first three moduli are a polycrystal's, as Hill's means of Reuss's and Voigt's bounds, and they give the sound speeds and the Debye temperature. The hydrostatic bulk modulus is a single crystal's, in the limit of zero pressure. The minimum conductivity is Cahill's estimate of what vibrations alone would carry in the same solid fully disordered, at high temperature, and isn't the crystal's.", "An elastically stable crystal can still have unstable vibrations.", "The values leave out spin–orbit coupling.", "The remaining notes are on the crystal's structure and ground state.", "The gap in r²SCAN is typically 20 to 30% too narrow, by our tests."], "values": {"bulk_modulus_GPa": 26.0, "shear_modulus_GPa": 14.2, "young_modulus_GPa": 36.1, "poisson_ratio": 0.27, "elastically_stable": true, "elastic_constants_GPa": {"C11": 42.4, "C12": 20.5, "C13": 16.7, "C33": 41.8, "C44": 15.9, "C66": 18.3, "C16": -5.0}, "density_g_per_cm3": 3.71, "hydrostatic_bulk_modulus_GPa": 26.0, "bulk_modulus_bounds_GPa": [26.0, 26.0], "shear_modulus_bounds_GPa": [13.6, 14.9], "universal_anisotropy_index": 0.47, "bulk_over_shear_modulus": 1.83, "young_moduli_along_x_y_z_GPa": [27.6, 27.6, 32.9], "linear_compressibilities_along_x_y_z_per_TPa": [12.1, 12.1, 14.2], "longitudinal_sound_speed_km_per_s": 3.48, "transverse_sound_speed_km_per_s": 1.96, "mean_sound_speed_km_per_s": 2.18, "debye_temperature_K": 252, "minimum_lattice_thermal_conductivity_W_per_m_K": 0.62}, "measured": ["Measured: density 3.618 g/cm³ (tetragonal, 288 K).", "Measured: density 3.618 g/cm³ (tetragonal, H0_4)."], "structure": {"origin_choice": 2, "cell": {"a": 5.746, "c": 12.481}, "sites": [["K", "4a", 0, 0.25, 0.125], ["I", "4b", 0, 0.25, 0.625], ["O", "16f", 0.1334, 0.0314, 0.7046]], "relaxed_in": "r²SCAN", "starting_structure": "a calculated one from the Materials Project"}, "ground_state": {"method": "r²SCAN", "program": "dft", "energy_above_hull_meV_per_atom": 78, "magnetic_order": "none"}, "run_times": {"this_property": ["r²SCAN relaxation in a fixed cell for the elastic constants, 5 runs (12 atoms, 5×5×5 k-mesh): from 7 s (1 step) to 18 s (5 steps) on 16 vCPUs (AMD EPYC), summing to 69 s."]}}